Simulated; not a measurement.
{"formula": "Sr4Ru3O10", "space_group": "Cmce", "property": "phonon spectrum", "method": {"name": "harmonic phonons by finite displacements in r²SCAN", "program": "The DFT code for the forces and phonopy 4.13 for the interpolation, with our own scripts for the force constants and sums", "known_error": "In our tests on crystals that r²SCAN makes magnetic metals, the highest optical frequency at Γ, without any longitudinal shift, was typically 4% from the measured one and at worst 19% (12 crystals), but it gave a stable ferromagnet (hcp Co) a large imaginary mode in two programs."}, "notes": ["The force constants are from frozen waves at 6 distinct wavevectors, on a superlattice that is at least 11 Å across.", "The k-mesh stands for a supercell 40 Å across, and not the 48 or more that we aim at in a metal, to keep within our limits on one calculation's memory and time. The softest waves were calculated again with more k-points.", "The electrons are smeared by 0.15 eV, which weakens any anomaly that comes from the Fermi surface.", "The sums over the modes are given whether or not the crystal survives to each temperature, and leave out anharmonicity, thermal expansion, the electrons' part and the spins' part.", "The k-points can move a metal's low modes far: in our tests a denser mesh raised one by half in one metal, and made a large imaginary one real in another.", "The spectrum is that of this magnetic state, and weak moments that the real metal lacks could hide an instability.", "An instability that the Fermi surface causes between the calculated wavevectors could be missed, as could a weak one to a uniform strain.", "The Debye temperature is that of a Debye spectrum with the same mean frequency, and can lie far from the usual one, which rests on the sound waves.", "The dispersion's lines are in the reciprocal axes of the conventional cell, and run from Γ up to the wave that doubles the primitive cell. A point with * is interpolated, which is least sure for the lowest branches, and can make a real mode imaginary. Only the lowest and the highest modes are listed, and … stands for the rest.", "Wavevectors q are in the reciprocal axes of the conventional cell.", "The remaining notes are on the crystal's structure and ground state.", "Without a U, r²SCAN can turn an insulating oxide or halide with moments into a metal.", "r²SCAN can give a metal moments that are too large, or that the real one lacks, and can choose the wrong order."], "caution": "Some of these results are doubtful; see the notes after them.", "values": {"has_imaginary_modes": null, "highest_frequency_cm-1": 681, "optical_frequencies_at_gamma_cm-1": [39, 48, 63, 66, 71, 74, 95, 97, 101, 107, 108, 108, 112, 116, 120, 120, 123, 133, 135, 136, 138, 138, 142, 142, 153, 154, 157, 160, 160, 163, 177, 181, 186, 191, 195, 208, 219, 227, 227, 230, 235, 235, 236, 237, 239, 241, 243, 265, 266, 273, 274, 275, 291, 291, 300, 300, 300, 304, 304, 307, 313, 327, 328, 328, 332, 332, 333, 334, 342, 344, 350, 351, 365, 365, 371, 403, 406, 413, 421, 477, 492, 500, 501, 546, 548, 548, 550, 559, 576, 586, 596, 596, 596, 596, 596, 635, 638, 676, 681], "frequencies_at_zone_boundary_cm-1": {"q = (1, 0, 0)": [11, 23, 33, 34, 61, 66, 67, 81, 82, 85, 86, 89, 101, 107, 108, 108, 112, 117, 119, 133, 133, 136, 138, 138, 138, 142, 142, 153, 154, 156, 160, 160, 164, 173, 186, 188, 195, 195, 208, 218, 224, 228, 228, 229, 229, 237, 238, 243, 246, 246, 265, 266, 273, 273, 274, 291, 291, 300, 300, 300, 304, 304, 307, 312, 327, 327, 331, 332, 333, 333, 338, 342, 344, 350, 351, 365, 365, 367, 402, 406, 412, 421, 491, 492, 500, 501, 544, 548, 548, 549, 550, 575, 591, 594, 596, 596, 596, 596, 635, 638, 676, 680], "q = (1/2, 1/2, 1/2)": [46, 46, 86, 86, 89, 89, 94, 94, 101, 101, 103, 103, 116, 116, 120, 120, 124, 124, 129, 129, 138, 138, 139, 139, 145, 145, 152, 152, 160, 160, 169, 169, 174, 174, 186, 186, 213, 213, 222, 222, 232, 232, 243, 243, 248, 248, 260, 260, 274, 274, 275, 275, 290, 290, 291, 291, 301, 301, 302, 302, 302, 302, 313, 313, 317, 317, 332, 332, 336, 336, 343, 343, 359, 359, 385, 385, 396, 396, 413, 413, 427, 427, 509, 509, 517, 517, 533, 533, 551, 551, 587, 587, 587, 587, 595, 595, 609, 609, 618, 618, 636, 636], "q = (0, 0, 1/2)": [81, 81, 87, 87, 98, 98, 98, 98, 99, 99, 103, 103, 108, 108, 111, 111, 113, 113, 123, 123, 126, 126, 150, 150, 168, 168, 173, 173, 176, 176, 184, 184, 186, 186, 192, 192, 194, 194, 199, 199, 215, 215, 227, 227, 240, 240, 261, 261, 268, 268, 269, 269, 277, 277, 291, 291, 308, 308, 310, 310, 316, 316, 330, 330, 331, 331, 334, 334, 337, 337, 345, 345, 359, 359, 382, 382, 384, 384, 402, 402, 404, 404, 486, 486, 546, 546, 562, 562, 588, 588, 612, 612, 619, 619, 649, 649, 652, 652, 658, 658, 658, 658], "q = (1/2, 1/2, 0)": [83, 83, 87, 87, 91, 91, 98, 98, 101, 101, 105, 105, 111, 111, 113, 113, 116, 116, 120, 120, 128, 128, 147, 147, 166, 166, 172, 172, 180, 180, 184, 184, 186, 186, 190, 190, 194, 194, 198, 198, 216, 216, 229, 229, 239, 239, 260, 260, 264, 264, 269, 269, 282, 282, 291, 291, 307, 307, 310, 310, 316, 316, 330, 330, 331, 331, 335, 335, 338, 338, 345, 345, 358, 358, 382, 382, 385, 385, 402, 402, 404, 404, 490, 490, 538, 538, 566, 566, 587, 587, 612, 612, 619, 619, 649, 649, 652, 652, 657, 657, 658, 658], "q = (1, 0, 1/2)": [84, 84, 90, 90, 95, 95, 98, 98, 100, 100, 103, 103, 104, 104, 111, 111, 116, 116, 124, 124, 130, 130, 142, 142, 170, 170, 176, 176, 180, 180, 180, 180, 186, 186, 187, 187, 195, 195, 198, 198, 216, 216, 231, 231, 240, 240, 260, 260, 263, 263, 267, 267, 283, 283, 291, 291, 306, 306, 310, 310, 316, 316, 330, 330, 331, 331, 335, 335, 340, 340, 345, 345, 356, 356, 382, 382, 385, 385, 402, 402, 404, 404, 496, 496, 531, 531, 569, 569, 588, 588, 612, 612, 619, 619, 649, 649, 652, 652, 658, 658, 658, 658]}, "dispersion_cm-1": {"(ζ, 0, 0)": {"ζ = 0": [0, 0, 0, 39, 48, 63, 66, 71, 74, 95, 97, 101, 107, 108, 108, 112, 116, "…", 596, 635, 638, 677, 681], "ζ = 1/2*": [11, 12, 37, 38, 40, 63, 66, 76, 78, 93, 93, 103, 103, 103, 109, 109, "…", 596, 635, 638, 676, 680], "ζ = 1": [11, 23, 33, 34, 61, 66, 67, 81, 82, 85, 86, 89, 101, 107, 108, "…", 596, 635, 638, 676, 680]}, "(0, ζ, 0)": {"ζ = 0": [0, 0, 0, 39, 48, 63, 66, 71, 74, 95, 97, 101, 107, 108, 108, 112, 116, "…", 596, 635, 638, 677, 681], "ζ = 1/2*": [81, 86, 86, 87, 90, 92, 97, 98, 99, 103, 103, 106, 111, 112, 112, "…", 652, 657, 657, 658, 658], "ζ = 1": [11, 23, 33, 34, 61, 66, 67, 81, 82, 85, 86, 89, 101, 107, 108, "…", 596, 635, 638, 676, 680]}, "(0, 0, ζ)": {"ζ = 0": [0, 0, 0, 39, 48, 63, 66, 71, 74, 95, 97, 101, 107, 108, 108, 112, 116, "…", 596, 635, 638, 677, 681], "ζ = 1/4*": [42, 63, 73, 77, 79, 81, 89, 91, 93, 95, 99, 100, 105, 109, 110, "…", 627, 629, 638, 680, 680], "ζ = 1/2": [81, 81, 87, 87, 98, 98, 98, 98, 99, 99, 103, 103, 108, 108, 111, 111, 113, 113, 123, 123, 126, 126, 150, 150, 168, 168, 173, 173, 176, 176, "…", 619, 619, 649, 649, 652, 652, 658, 658, 658, 658]}}, "density_of_states": {"bin_width_cm-1": 40, "percent_of_modes": [0, 3, 15, 9, 10, 7, 8, 10, 11, 4, 3, 0, 3, 3, 5, 6, 3, 0]}, "mean_frequency_cm-1": 297, "mean_frequency_by_element_cm-1": {"Sr": 130, "Ru": 248, "O": 378}, "debye_temperature_of_the_mean_frequency_K": 569, "widest_gap_cm-1": 50, "branch_groups": [{"branches": 82, "range_cm-1": [0, 427], "kinetic_energy_percent": {"O": 50, "Sr": 29, "Ru": 21}}, {"branches": 20, "range_cm-1": [477, 681], "kinetic_energy_percent": {"O": 95}}], "zero_point_energy_meV_per_atom": 55.2, "vibrational_free_energy_meV_per_atom": {"50 K": 55, "100 K": 53, "200 K": 42, "298 K": 22, "600 K": -77, "1000 K": -265}, "vibrational_entropy_J_per_K_mol_atoms": {"50 K": 1.6, "100 K": 6.2, "200 K": 15.5, "298 K": 23.1, "600 K": 38.7, "1000 K": 51.0}, "isochoric_heat_capacity_J_per_K_mol_atoms": {"50 K": 3.8, "100 K": 9.8, "200 K": 17.2, "298 K": 20.5, "600 K": 23.6, "1000 K": 24.4}, "isochoric_specific_heat_at_298_K_J_per_g_K": 0.429, "mean_on_site_force_constant_N_per_m": {"Sr": 102, "Ru": 444, "O": 160}, "rms_displacement_along_one_axis_at_298_K_Å": null, "rms_displacement_along_one_axis_at_0_K_Å": null, "rms_displacement_by_axis_at_298_K_Å": null}, "structure": {"cell": {"a": 28.709, "b": 5.509, "c": 5.509}, "sites": [["Sr", "8d", 0.2961, 0, 0], ["Sr", "8d", 0.4303, 0, 0], ["Ru", "4a", 0, 0, 0], ["Ru", "8d", 0.1401, 0, 0], ["O", "8d", 0.0686, 0, 0], ["O", "8d", 0.2103, 0, 0], ["O", "8f", 0, 0.2031, 0.2969], ["O", "16g", 0.1389, 0.2145, 0.7146]], "relaxed_in": "r²SCAN", "starting_structure": "a measured one from the Crystallography Open Database"}, "ground_state": {"method": "r²SCAN", "program": "dft", "energy_above_hull_meV_per_atom": 0, "magnetic_order": "ferromagnetic", "kind_of_order_is_decided_in_this_method": false}, "notes_on_the_results": {"notes": ["The mode of 11 cm⁻¹ at the zone-boundary point q = (1, 0, 0) is within the calculation's noise of zero, and so might be imaginary.", "The zone's boundary is listed only where a wave doubles the cell. The softest mode there has 46% of its kinetic energy on Sr, 43% on O and 11% on Ru. O moves furthest.", "A mode at Γ or on the zone's boundary is too soft, beside the calculation's noise, to be sure of its frequency or that it's real, so the displacements are unsettled and may be far off, and the sums at 50 to 200 K are less sure than the rest.", "It's calculated as a metal, without LO–TO splitting, so if the real crystal has a gap, the top of each band of modes may be too low.", "The forces are those of its calculated ferromagnetic order at 0 K.", "The remaining notes are on the crystal's structure and ground state.", "The magnetic order is undecided, since the lowest states are too close to rank with confidence.", "The ground state leaves out spin–orbit coupling, which is strong on Ru, and can change or remove the moments, and with them the order and any gap."]}, "run_times": {"this_property": ["r²SCAN single point, 134 runs (spin-polarised): from 61 s (34 atoms, 160 k-points) to 9.7 min (68 atoms, 80 k-points) on 16 vCPUs (AMD EPYC), summing to 10 h.", "r²SCAN single point, 44 runs (68 atoms, 160 k-points, spin-polarised): 4.7 to 8.9 min each on 32 vCPUs (AMD EPYC), summing to 4.5 h.", "phonopy, phonon spectrum and thermal properties from given force constants (34 atoms): 3 s on 4 vCPUs (AMD EPYC).", "phonopy, phonon density of states from given force constants (34 atoms): 2 s on 4 vCPUs (AMD EPYC).", "phonopy, phonon dispersion from given force constants (34 atoms): 2 s on 4 vCPUs (AMD EPYC).", "Together these used 304 vCPU-hours."]}}